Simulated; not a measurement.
{"formula": "Ag2InGa3", "space_group": "R-3m", "property": "plasma frequency and Fermi velocity", "method": {"name": "r²SCAN", "program": "The DFT code and BoltzTraP2 26.3.1", "known_error": "In our tests on 28 metals, its plasma frequencies missed the measured ones by 13% in the median and were mostly too high, most of all in the magnets Fe and FeSn, at 1.7 and 2.6 times the measured."}, "notes": ["BoltzTraP2 interpolated the bands from 6000 irreducible k-points. The sums over the Fermi surface are at 300 K, without spin–orbit coupling. The plasma frequency is Drude's, unscreened. All electrons are taken to have one mean free path λ, which isn't calculated. Correlations that make electrons heavier are left out."], "values": {"plasma_frequency_eV": 6.83, "rms_fermi_velocity_1e5_m_per_s": 10.0, "resistivity_times_mean_free_path_1e-16_ohm_m2": 11.3, "lowest_plasma_frequency_eV": 6.14, "highest_plasma_frequency_eV": 7.15, "resistivity_times_mean_free_path_along_best_axis_1e-16_ohm_m2": 10.1, "resistivity_times_mean_free_path_along_worst_axis_1e-16_ohm_m2": 14.9}, "structure": {"cell": {"a": 6.319, "c": 19.738}, "sites": [["Ag", "3a", 0, 0, 0], ["Ag", "9e", 0.5, 0, 0], ["In", "6c", 0, 0, 0.2164], ["Ga", "18h", 0.1555, 0.8445, 0.5581]], "relaxed_in": "r²SCAN", "starting_structure": "a calculated one from the Alexandria database"}, "ground_state": {"method": "r²SCAN", "program": "dft", "energy_above_hull_meV_per_atom": 134, "magnetic_order": "none"}, "notes_on_the_results": {"notes": ["The plasma frequency is 7.15 eV in the ab plane and 6.14 along c, with a root mean square of 6.83. On their own k-mesh, these sums have 0.34 states per eV and atom at the Fermi level.", "The resistivity times λ is 10.1 × 10⁻¹⁶ Ω m² in the ab plane and 14.9 along c, with a harmonic mean of 11.3."]}, "run_times": {"this_property": ["r²SCAN single point with band energies (12 atoms, 200 k-points, bands at 49 k-points): 24 s on 4 vCPUs (Intel Xeon).", "r²SCAN single point with band energies, 15 runs (12 atoms, 200 k-points): from 10 s (bands at 111 k-points) to 1.8 min (bands at 1,000 k-points) on 16 vCPUs, summing to 9.8 min.", "BoltzTraP2, band interpolation and Boltzmann transport, 5 runs (12 atoms, 7 bands): from 10 s (49 irreducible k-points) to 38 s (2,000 irreducible k-points) on 4 vCPUs (AMD EPYC), summing to 98 s.", "BoltzTraP2, band interpolation and Boltzmann transport (12 atoms, 7 bands, 6,000 irreducible k-points): 2.6 min on 32 vCPUs (AMD EPYC).", "Together these used 4.2 vCPU-hours."]}}